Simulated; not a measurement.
{"formula": "Sr3Cu4Zn2", "space_group": "C2/m", "property": "Bader charges", "method": {"name": "r²SCAN, with Bader's analysis of the density", "program": "our DFT code", "known_error": "In our tests on over 100 crystals, our DFT code's and VASP's mean charges of an element differed by 0.01 e in the median, and by about 0.3 e at most, in perchlorates, where our DFT code's match a calculation with all the electrons."}, "notes": ["Sites are numbered by element in the order of the structure's list, and are given only where an element's atoms differ by 0.05 e or more.", "A Bader charge is not an oxidation state: in a salt it's usually smaller, and in an alloy it also counts how the atoms share the space.", "Our own script averages the atoms' charges, and gives any maximum of the density on a bond between two like atoms of a non-metal or metalloid to those atoms.", "Electrons between the atoms, as in an electride, count as an atom's unless the density has a maximum there."], "values": {"mean_charges_e": {"Sr": 1.26, "Cu": -0.72, "Zn": -0.45}, "charges_of_unlike_sites_e": {"Sr1": 1.3, "Sr2": 1.24, "Cu1": -0.85, "Cu2": -0.59}, "mean_basin_volumes_Å3": {"Sr": 21.5, "Cu": 22.2, "Zn": 22.9}}, "structure": {"cell": {"a": 10.97, "b": 4.352, "c": 8.601, "beta": 103.75}, "sites": [["Sr", "2a", 0, 0, 0], ["Sr", "4i", 0.3794, 0, 0.6185], ["Cu", "4i", 0.0917, 0, 0.6469], ["Cu", "4i", 0.2521, 0, 0.9174], ["Zn", "4i", 0.3161, 0, 0.2154]], "relaxed_in": "r²SCAN", "starting_structure": "a calculated one from the Alexandria database"}, "ground_state": {"method": "r²SCAN", "program": "our DFT code", "energy_above_hull_meV_per_atom": 25, "magnetic_order": "none"}, "run_times": {"this_property": ["Our DFT code, r²SCAN single point with Bader charges (9 atoms, 480 k-points): 17 s on 16 vCPUs (AMD EPYC)."]}}